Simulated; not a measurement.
{"formula": "La3Mg3Ir2Pd", "space_group": "P-62m", "property": "Mössbauer parameters", "of": {"nucleus": "193Ir"}, "method": {"name": "r²SCAN", "program": "dft", "known_error": "These runs use's own PAW data, which differ from the ground state's."}, "notes": ["Spin–orbit coupling is left out, which can move the gradients at and beside Ir. In our tests it moved some heavy elements' by next to nothing, and Bi's in Bi₂Se₃ by over half."], "values": {"sites": {"Ir": {"isomer_shift_mm_per_s": 2.35, "quadrupole_splitting_mm_per_s": 2.64, "Vzz_1e21_V_per_m2": 17.1, "asymmetry": 0, "Vzz_axis": "along c"}}}, "structure": {"cell": {"a": 7.586, "c": 4.131}, "sites": [["La", "3f", 0.424, 0, 0], ["Mg", "3g", 0.762, 0, 0.5], ["Ir", "2d", "1/3", "2/3", 0.5], ["Pd", "1a", 0, 0, 0]], "relaxed_in": "r²SCAN", "starting_structure": "a calculated one from the Open Quantum Materials Database"}, "ground_state": {"method": "r²SCAN", "program": "dft", "energy_above_hull_meV_per_atom": 0, "magnetic_order": "none"}, "notes_on_the_results": {"notes": ["The parameters are for atoms at rest. Velocities are for the γ ray of 73 keV. The splitting has the sign of eQVzz, for the ground level's tabulated quadrupole moment Q of +751 mb (Stone, IAEA, INDC(NDS)-0833, 2021).", "By Löwdin's projections in the DFT code, Ir's d orbitals hold 8.29 electrons, and dxy + dx²−y² − (dxz + dyz)/2 − dz² is +0.01, with z along the axis of Vzz. These counts move charge from anions to cations, so they compare only between sites with like neighbours, and to about 0.03 electron. A positive imbalance makes Vzz more positive, but uneven p orbitals, which aren't counted, often outweigh it.", "The isomer shift is against Ir metal, from the density at the nucleus by a straight line that is fitted to the measured shifts of 7 sites. So few sites make the known error itself unsure, and five of them are complex ions, which we calculated in salts of our own choice."]}, "run_times": {"this_property": ["r²SCAN single point with electric field gradients (9 atoms, 2,420 k-points): 81 s on 4 vCPUs (Intel Xeon).", "r²SCAN single point with electric field gradients on a coarser k-mesh as a check (9 atoms, 1,296 k-points): 68 s on 4 vCPUs (Intel Xeon).", "r²SCAN single point (9 atoms, 588 k-points): 41 s on 4 vCPUs (AMD EPYC).", "Together these used 13 vCPU-minutes."]}}